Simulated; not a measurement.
{"formula": "PbBr2", "space_group": "Cmce", "property": "relaxed structure and ground state", "method": {"name": "B3LYP", "program": "dft", "in_general": "The crystal is relaxed with density functional theory in a plane-wave PAW code, using B3LYP, a hybrid functional that was fitted to molecules, with a fifth of exact exchange, with spin. DFT starts from a learned potential's guess (PET-MAD or PET-OMat) where that lies near the starting structure, and from the starting structure too where the guess goes far. A few collinear magnetic orders are tried wherever a moment survives, and the relaxation keeps the starting symmetry unless such an order lowers it. All this is at 0 K, for perfectly ordered crystals, without zero-point energy, spin–orbit coupling, a Hubbard U or long-range dispersion forces. Here r²SCAN relaxes each crystal first and searches its magnetic orders. B3LYP then relaxes it again on a coarser k-mesh, and its energy is corrected to the usual mesh by the change that r²SCAN shows between the two. In HSE06, where we tested it, that leaves an error of about 2 meV per atom in an insulator, and up to 20 in a metal. Where both functionals give a crystal no moments and a gap of over 0.15 eV, and r²SCAN shows that the coarser mesh displaces its structure, that is corrected in the same way.", "caveats": ["Spin–orbit coupling, which is left out, may narrow this gap. In our tests on 186 insulators with lead, pooled over methods from PBE and r²SCAN to hybrids and G₀W₀, it took 0.3 eV off the gap in the median, and up to 1.4."]}, "values": {"volume_Å3_per_atom": 61.03, "density_g_per_cm3": 3.33, "formation_energy_eV_per_atom": -1.094, "band_gap_eV": 3.9, "least_direct_gap_eV": 4.4, "magnetic_order": "none"}, "structure": {"cell": {"a": 4.579, "b": 7.93, "c": 20.17}, "sites": [["Pb", "4a", 0, 0, 0], ["Br", "8f", 0, 0.1667, 0.4189]], "relaxed_in": "B3LYP", "starting_structure": "a measured one from the Crystallography Open Database", "before_relaxation": {"space_group": "Pnma", "cell": {"a": 8.068, "b": 4.767, "c": 9.466}, "sites": [["Pb", "4c", 0.235, 0.25, 0.087], ["Br", "4c", 0.02, 0.25, 0.83], ["Br", "4c", 0.14, 0.25, 0.43]]}}, "measured": ["The calculation began from the structure of COD 9009196 (Wyckoff, Crystal Structures, volume 1, 1963)."], "notes_on_the_results": {"notes": ["Relaxed PbBr₂: space group Cmce, 6 atoms in the primitive cell, 61.03 Å³ per atom, 3.33 g/cm³", "The crystal began in space group Pnma with 12 atoms in the primitive cell, and ended within 0.03 Å of this higher symmetry.", "Neighbours: Pb has 6 Br at 3.11 Å [PbBr₆ octahedron, angles 85 to 95°]. Br has 3 Pb at 3.11 Å.", "The strongest bonds, judged by their lengths, form layers, and the shortest contact between those is Br–Br at 7.19 Å.", "Formation energy: −1.094 eV per atom, from fcc Pb (space group Fm-3m) and solid Br₂ (space group Cmce).", "Magnetism: no moments.", "r²SCAN had relaxed the crystal to 31.57 Å³ per atom.", "Band gap (B3LYP): 3.90 eV, indirect, from a point near k = (0.67, 0, 0) to Γ. The least direct gap is 4.40 eV, at Γ. Spin–orbit coupling, which is left out, may narrow this gap. In our tests on 186 insulators with lead, pooled over methods from PBE and r²SCAN to hybrids and G₀W₀, it took 0.3 eV off the gap in the median, and up to 1.4. On this structure r²SCAN's gap is 3.10 eV, and its least direct gap is 3.57 eV. Here k is in the reciprocal axes of the conventional cell."]}, "run_times": {"this_calculation": ["r²SCAN single point, 4 runs: from 9 s (6 atoms, 96 k-points) to 38 s (12 atoms, 45 k-points, spin-polarised) on 4 vCPUs (Intel Xeon), summing to 91 s.", "r²SCAN relaxation (12 atoms, 45 k-points, 6 steps): 31 s on 4 vCPUs (AMD EPYC).", "r²SCAN relaxation (12 atoms, 108 k-points, 2 steps): 10 s on 16 vCPUs (AMD EPYC).", "B3LYP relaxation, 2 runs (12 atoms): 8.8 min (6 k-points, 12 steps) and 15 min (8 k-points, 33 steps) on 16 vCPUs.", "r²SCAN single point with band energies, 2 runs (6 atoms, 32 k-points): 7 s (bands at 18 k-points) and 14 s (bands at 63 k-points) on 4 vCPUs (Intel Xeon).", "B3LYP single point with band energies (6 atoms, 16 k-points, bands at 1 k-point): 32 s on 16 vCPUs (Intel Xeon).", "Together these used 6.6 vCPU-hours."]}}